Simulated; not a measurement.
{"formula": "BiCuMgS3", "space_group": "P2_1/m", "property": "refractive index and optical absorption", "method": {"name": "r²SCAN by independent particles, moved to HSE06's gap, without excitons, local fields, phonons or spin–orbit coupling", "program": "dft", "known_error": "In our test on PbTe, whose gap spin–orbit coupling nearly closes, this method falsely made it a solar cell of 28% efficiency."}, "notes": ["If p, d or f levels of Bi form a band edge, spin–orbit coupling mixes them, which can brighten a weak or forbidden transition, though not one that parity forbids, and can shrink the spread between polarisations.", "The onsets share the error of HSE06's gap. In our tests on 56 compounds of Tl, Pb or Bi, HSE06 without spin–orbit coupling missed the measured gap by 0.5 eV on average, and was usually too wide.", "Coordinates of k are in the reciprocal axes of the conventional cell.", "The remaining notes are on the crystal's structure and ground state.", "The ground state's two gaps alone don't show whether spin–orbit coupling has inverted the bands.", "r²SCAN puts Cu's and Ag's filled d levels too high, so such a compound's gap is typically 0.6 to 1.1 eV too narrow, and can close.", "With spin–orbit coupling a gap in r²SCAN is usually too narrow, unless the bands are inverted, so it needn't be nearer the real one than the gap without."], "caution": "Some of these results are doubtful; see the notes after them.", "values": {"refractive_index_at_long_wavelengths": 3.21, "electronic_permittivity": 10.3, "refractive_index_at_589_nm": 3.66, "refractive_index_at_589_nm_by_polarisation": {"nearly perpendicular to the bc plane": 3.24, "along b": 3.49, "at 5° from c": 4.18}, "birefringence_at_long_wavelengths": 0.484, "birefringence_at_589_nm": 0.938, "abbe_number": null, "onset_of_direct_absorption_at_1_per_μm_eV": 1.46, "onset_above_band_gap_eV": 0.15, "onset_of_direct_absorption_at_10_per_μm_eV": 2.36, "direct_absorption_at_589_nm_per_μm": 6.3, "efficiency_of_an_ideal_solar_cell_0.5_μm_thick_by_direct_absorption_percent": 28.8}, "structure": {"cell": {"a": 7.793, "b": 3.857, "c": 8.235, "beta": 103.99}, "sites": [["Bi", "2e", 0.1905, 0.25, 0.2154], ["Cu", "2e", 0.0888, 0.25, 0.566], ["Mg", "2e", 0.6665, 0.25, 0.1682], ["S", "2e", 0.0993, 0.25, 0.8631], ["S", "2e", 0.5734, 0.25, 0.8517], ["S", "2e", 0.766, 0.25, 0.4816]], "relaxed_in": "r²SCAN", "starting_structure": "a calculated one from the Alexandria database"}, "ground_state": {"method": "r²SCAN", "program": "dft", "energy_above_hull_meV_per_atom": 78, "magnetic_order": "none"}, "notes_on_the_results": {"notes": ["Spin–orbit coupling takes much of HSE06's gap, so this spectrum, which lacks it, may be far from the real one.", "Every transition is moved up by 0.54 eV, which makes the least direct gap 1.31 eV, as in HSE06. That is also its band gap.", "The transition across r²SCAN's least direct gap, at the zone-boundary point k = (0.5, 0, −0.5), is weak: its Kane energy 2|p|²/m is 0.05 eV, as a mean over polarisations. The first transition at that point whose mean Kane energy is 1 eV or more lies 1.59 eV higher.", "Some polarisation reaches 1 per μm at 1.44 eV, and at 1.89 eV all of them do, a spread of 0.46 eV. The first polarisation lies along b and the last at 6° from a, 90° apart.", "Up to 8 eV, the mean ε₂, smoothed by 0.1 eV, has peaks of 12 at 3.1 eV and 15 at 4.3 eV.", "Light of 589 nm lies above the direct gap, so the index there is the real part of a complex one, which we haven't tested and which can change fast with the wavelength. The mean index rises by 0.4401 from 656 to 486 nm, for an Abbe number of 6.0, which doesn't count, since the crystal absorbs at or near those wavelengths.", "Sunlight (AM1.5G) offers 35.7 mA/cm² above the band gap of 1.31 eV, of which a film 500 nm thick on a mirror, with no reflection at its front, absorbs 31.2. With only the radiative loss of a perfect absorber with that gap, a film's efficiency would be 28.8%.", "Spin–orbit coupling, which is left out, narrows the least direct gap by 0.70 eV, and may move the onsets by as much. The absorption at 589 nm could then be much stronger. A solar cell's efficiency could be far from this one."]}, "run_times": {"this_property": ["HSE06 single point with band energies (12 atoms, 72 k-points, bands at 6 k-points): 38 s on 16 vCPUs (AMD EPYC).", "r²SCAN single point with independent-particle optics (12 atoms, 144 k-points, 72-point k-mesh for the optics, 109 bands, k·p interpolation between the k-points): 80 s on 4 vCPUs (AMD EPYC).", "r²SCAN single point with independent-particle optics (12 atoms, 144 k-points, 1 k-point for the optics, 18 empty bands): 29 s on 4 vCPUs (AMD EPYC).", "Together these used 17 vCPU-minutes."]}}